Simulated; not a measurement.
{"series": "Films of Pt (fcc) with diffuse faces", "what_changes": "the face and the current's direction", "about": "These values are gathered from the members' own records, and the series may have further members that aren't given here. A pair of members is compared in the methods that have both. The methods disagree on it if two put it in opposite orders, each by more than any stated margin, and it's otherwise too close to tell if one is within that margin. Signs are counted likewise. A percentage is null where the mean size is within the margin. Agreement between methods doesn't show that they're right.", "quantities": [{"quantity": "the resistivity at 10 nm and 295 K, in µΩ cm", "methods_and_checks": ["Plane-wave PAW DFT, on perfect crystals, each at its functional's own 0 K lattice. Each film or square line is a flawless single crystal at 295 K, with the bulk's bands, and with walls that are assumed to scatter every electron diffusely. Grain boundaries, liners, surface states and confinement are left out, so the narrowest widths only show that model's limit. It's solved in the relaxation-time approximation, in which each state takes the transport time of the nearest patch of the Fermi surface in the bulk's full Boltzmann solution for scattering by phonons. A mean is over 192 evenly spread orientations, as for long grains in series. This model passed its lab check on elemental metals' films. With diffuse faces the main method differed from 16 measured rises in resistivity of thin single-crystal films, of 6 elemental metals and nearly all from one laboratory, by 39% on average (12 too low), where our limit for passing is 50%, and gave about half of the one magnet's. It differed from 12 less certain values by a factor of 1.5 on average. An earlier study of this model missed a stricter limit on more films. Lines are unchecked. No compound has a firm check. The indices count a conventional cell whose a, b and c are 3.94, 3.94 and 3.94 Å."], "members": [{"member": "(001), with the current along [110]"}, {"member": "(001), with the current at right angles to [110]"}, {"member": "(110), with the current along [1-10]"}, {"member": "(110), with the current at right angles to [1-10]"}, {"member": "(111), with the current along [10-1]"}, {"member": "(111), with the current at right angles to [10-1]"}]}]}